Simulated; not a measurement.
{"formula": "Na2Pd(NO3)4", "space_group": "P2_1/c", "property": "electric field gradients and quadrupole couplings", "method": {"name": "r²SCAN", "program": "dft", "known_error": "In our tests on 74 crystals, 83 quadrupole couplings of various elements lay typically 10% from the measured ones, and within 25% four times in five, though small ones can be far off."}, "notes": ["The gradients are for atoms at rest. Vzz is the tensor's principal value of largest size. A coupling is the size of eQVzz/h, for the isotope's tabulated quadrupole moment Q (Stone, IAEA, INDC(NDS)-0833, 2021). A site's number counts its element's sites in the structure's order.", "The remaining notes are on the crystal's structure and ground state.", "In our tests on compounds of Rh, Ir, Pd, Pt or Au with oxygen or a halogen, the gap in r²SCAN was typically 30 to 50% narrower than HSE06's, which may itself be too wide."], "caution": "Some of these results are doubtful; see the notes after them.", "structure": {"cell": {"a": 7.081, "b": 7.836, "c": 8.941, "beta": 92.61}, "sites": [["Na", "4e", 0.276, 0.0654, 0.3813], ["Pd", "2a", 0, 0, 0], ["N", "4e", 0.1444, 0.1029, 0.7206], ["N", "4e", 0.3141, 0.7182, 0.5682], ["O", "4e", 0.0519, 0.5221, 0.1779], ["O", "4e", 0.1484, 0.1462, 0.8619], ["O", "4e", 0.1755, 0.6977, 0.4693], ["O", "4e", 0.237, 0.1931, 0.6389], ["O", "4e", 0.3431, 0.6136, 0.6682], ["O", "4e", 0.4107, 0.6521, 0.0526]], "relaxed_in": "r²SCAN", "starting_structure": "a measured one from the Crystallography Open Database"}, "values": {"sites": {"Na": {"Vzz_1e21_V_per_m2": 0.54, "asymmetry": 0.58, "Vzz_axis": "at 70° to its shortest bond (to O)", "isotope": "23Na", "quadrupole_coupling_size_MHz": 1.35, "highest_NQR_line_MHz": 0.712}, "Pd": {"Vzz_1e21_V_per_m2": null}, "N1": {"Vzz_1e21_V_per_m2": 1.17, "asymmetry": 0.43, "isotope": "14N", "quadrupole_coupling_size_MHz": 0.58, "highest_NQR_line_MHz": 0.497}, "N2": {"Vzz_1e21_V_per_m2": 0.98, "asymmetry": 0.7, "isotope": "14N", "quadrupole_coupling_size_MHz": 0.485, "highest_NQR_line_MHz": 0.448}, "O1": {"Vzz_1e21_V_per_m2": 20.9, "asymmetry": 0.95, "isotope": "17O", "quadrupole_coupling_size_MHz": 12.9, "highest_NQR_line_MHz": 3.45}, "O2": {"Vzz_1e21_V_per_m2": 21.5, "asymmetry": 0.03, "isotope": "17O", "quadrupole_coupling_size_MHz": 13.3, "highest_NQR_line_MHz": 3.99}, "O3": {"Vzz_1e21_V_per_m2": 21.5, "asymmetry": 0.09, "isotope": "17O", "quadrupole_coupling_size_MHz": 13.3, "highest_NQR_line_MHz": 3.98}, "O4": {"Vzz_1e21_V_per_m2": 20.4, "asymmetry": 0.95, "isotope": "17O", "quadrupole_coupling_size_MHz": 12.7, "highest_NQR_line_MHz": 3.38}, "O5": {"Vzz_1e21_V_per_m2": -20.8, "asymmetry": 0.99, "isotope": "17O", "quadrupole_coupling_size_MHz": 12.9, "highest_NQR_line_MHz": 3.41}, "O6": {"Vzz_1e21_V_per_m2": 21.4, "asymmetry": 0.81, "isotope": "17O", "quadrupole_coupling_size_MHz": 13.2, "highest_NQR_line_MHz": 3.61}}}, "ground_state": {"method": "r²SCAN", "program": "dft", "energy_above_hull_meV_per_atom": 0, "magnetic_order": "none"}, "notes_on_the_results": {"notes": ["In 10²¹ V/m², Vzz comes out as −22.7 (asymmetry 0.03) at Pd. That isn't given as a value, since it's what is left of large parts that cancel, on which our codes have disagreed.", "Where the asymmetry is near 1, Vzz's sign and axis say little."]}, "run_times": {"this_property": ["r²SCAN single point with electric field gradients (38 atoms, 90 k-points): 26 s on 16 vCPUs (AMD EPYC)."]}}